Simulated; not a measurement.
{"formula": "Ni3SnS4", "space_group": "C2", "property": "band gap", "method": {"name": "HSE06, without phonons or spin–orbit coupling", "program": "dft", "known_error": "In our tests on 44 magnetic insulators of 3d metals, HSE06 missed the measured gap, mostly an edge of absorption, by 0.7 eV on average, and was usually too wide."}, "notes": ["Whether the gap is direct is judged in the zone of the magnetic cell, which is twice as large as the crystal's primitive cell and folds its bands.", "HSE06 can open a false gap in a magnetic chalcogenide, pnictide or intermetallic compound of V, Cr, Fe, Co or Ni that is really a metal, or make a real gap far too wide: in one of our tests three times the measured one.", "HSE06 with spin–orbit coupling isn't set up here for magnets.", "Spin–orbit coupling, which is left out, may change this gap."], "caution": "Some of these results are doubtful; see the notes after them.", "values": {"band_gap_eV": 1.09, "gap_type": "indirect", "least_direct_gap_eV": 1.23, "band_gap_with_spin_orbit_eV": null}, "structure": {"cell": {"a": 11.624, "b": 5.326, "c": 5.236, "beta": 116.05}, "sites": [["Ni", "2a", 0, 0, 0], ["Ni", "4c", 0.2389, 0.0097, 0.7422], ["Sn", "2b", 0, 0.5023, 0.5], ["S", "4c", 0.135, 0.7664, 0.9124], ["S", "4c", 0.1358, 0.2397, 0.3514]], "relaxed_in": "r²SCAN", "starting_structure": "a calculated one from the Open Quantum Materials Database"}, "ground_state": {"method": "r²SCAN", "program": "dft", "energy_above_hull_meV_per_atom": 92, "band_gap_eV": 0.0, "band_gap_with_spin_orbit_eV": 0.0, "magnetic_order": "antiferromagnetic", "kind_of_order_is_decided_in_this_method": false}, "notes_on_the_results": {"notes": ["HSE06's state is the lower of two that were found with the d or f orbitals filled differently, by 23 meV per atom.", "The structure was relaxed as a metal's, since r²SCAN leaves it no gap.", "The remaining notes are on the crystal's structure and ground state.", "The crystal's relaxation began in space group I-42m with 8 atoms in the primitive cell, and didn't keep that symmetry.", "The magnetic order is undecided, since the lowest states are too close to rank with confidence. DFT often gives a metal weak moments that the real one lacks, so this one's may not be real.", "The ground state's bands, in r²SCAN, touch or overlap only slightly, and that functional can close a real gap."]}, "run_times": {"this_property": ["HSE06 single point with band energies (16 atoms, 64 k-points, bands at 11 k-points, spin-polarised): 3.0 min on 16 vCPUs (AMD EPYC).", "HSE06 single point with band energies (16 atoms, 64 k-points, bands at 11 k-points, spin-polarised): 98 s on 32 vCPUs (AMD EPYC).", "PBEsol+U single point, 4 runs (16 atoms, 15 k-points, spin-polarised): 15 to 54 s each on 4 vCPUs (AMD EPYC), summing to 2.3 min.", "PBEsol+U search for the lowest filling of the orbitals (16 atoms, 15 k-points, spin-polarised, light settings): 3.6 min on 4 vCPUs (AMD EPYC).", "Together these used 2.1 vCPU-hours."]}}